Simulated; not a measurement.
{"formula": "C8H4K2O4", "space_group": "P2_1/c", "property": "refractive index and optical absorption", "method": {"name": "r²SCAN+rVV10 by independent particles, moved to HSE06's gap, without excitons, local fields, phonons or spin–orbit coupling", "program": "dft", "known_error": "In our tests on 54 crystals with direct gaps over 1.2 eV, it missed the refractive index measured below the gap by 3% on average, while Abbe numbers were about a quarter too high, and absorption near the edge was often only half the measured."}, "notes": ["Local fields, which are strong in a molecule or a molecular ion, would lower the index most along its bonds, and can halve the birefringence, though they hardly changed a carbonate's.", "The remaining notes are on the crystal's structure and ground state.", "The gap in r²SCAN+rVV10 is typically 20 to 30% too narrow, by our tests."], "values": {"refractive_index_at_long_wavelengths": 1.72, "electronic_permittivity": 2.96, "refractive_index_at_589_nm": 1.76, "refractive_index_at_589_nm_by_polarisation": {"along b": 1.57, "at 38° from c": 1.81, "at 14° from a": 1.89}, "birefringence_at_long_wavelengths": 0.281, "birefringence_at_589_nm": 0.316, "abbe_number": 24, "onset_of_direct_absorption_at_1_per_μm_eV": 4.6, "onset_above_band_gap_eV": 0.07, "onset_of_direct_absorption_at_10_per_μm_eV": 4.7, "direct_absorption_at_589_nm_per_μm": 0, "efficiency_of_an_ideal_solar_cell_0.5_μm_thick_by_direct_absorption_percent": 0.0}, "structure": {"cell": {"a": 10.574, "b": 3.841, "c": 11.412, "beta": 114.55}, "sites": [["K", "4e", 0.1095, 0.1858, 0.1617], ["H", "4e", 0.3525, 0.7774, 0.7928], ["H", "4e", 0.4063, 0.1031, 0.6627], ["C", "4e", 0.2173, 0.714, 0.9469], ["C", "4e", 0.3635, 0.5998, 0.9748], ["C", "4e", 0.4174, 0.6543, 0.8835], ["C", "4e", 0.4476, 0.0567, 0.5916], ["O", "4e", 0.1455, 0.6646, 0.3362], ["O", "4e", 0.1745, 0.6813, 0.0344]], "relaxed_in": "r²SCAN+rVV10", "starting_structure": "a measured one from the Crystallography Open Database"}, "ground_state": {"method": "r²SCAN+rVV10", "program": "dft", "energy_above_hull_meV_per_atom": 122, "magnetic_order": "none"}, "notes_on_the_results": {"notes": ["Every transition is moved up by 0.89 eV, which makes the least direct gap 4.54 eV, as in HSE06. That is also its band gap, to within 0.02 eV.", "The transition across r²SCAN+rVV10's least direct gap, at Γ, is forbidden or nearly so: its Kane energy 2|p|²/m is under 0.01 eV. The first transition at that point whose mean Kane energy is 1 eV or more lies 0.15 eV higher.", "Some polarisation reaches 1 per μm at 4.57 eV, and at 4.73 eV all of them do, a spread of 0.16 eV. The first polarisation lies nearly perpendicular to the bc plane and the last at 13° from c, 83° apart.", "Up to 12 eV, the mean ε₂, smoothed, has peaks of 5.1 at 5.2 eV, 3.7 at 6.2 eV, 1.8 at 7.8 eV and 1.9 at 9.1 eV.", "The onsets share the error of HSE06's gap. In our tests on crystals other than halides to which it gave 4 to 6 eV, HSE06 missed 14 measured band gaps by 0.4 eV on average, nearly always too narrow, and 28 edges of absorption by as much, either way."]}, "run_times": {"this_property": ["HSE06 single point with band energies (36 atoms, 15 k-points, bands at 8 k-points): 32 s on 16 vCPUs (AMD EPYC).", "r²SCAN+rVV10 single point with independent-particle optics, 2 runs (36 atoms, 48 k-points): 17 s (1 k-point for the optics, 58 empty bands) and 3.8 min (96 empty bands) on 16 vCPUs (AMD EPYC).", "Together these used 73 vCPU-minutes."]}}